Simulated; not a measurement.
{"formula": "Ba2Ca2Bi2Se", "space_group": "I4/mmm", "property": "electronic permittivity and Born charges", "method": {"name": "HSE06 perturbation theory, with the ions held, on the structure from r²SCAN+rVV10", "program": "dft", "known_error": "In our tests of HSE06 on 19 crystals without moments, the electronic permittivity was typically 2% from the measured one, and at worst 35% too low."}, "notes": ["The indices and the reflectance, at normal incidence, hold well below the gap and above the vibrations, and the polarisability is by Clausius and Mossotti's relation. A single permittivity is a mean over directions, and the single index and the reflectance follow from the mean electronic permittivity. The principal indices are listed lowest first, and the birefringence is their spread.", "Tensors have x along a and y in the plane of a and b, and a Born tensor is that of the atom at its site's listed position, with a row for each direction of the field.", "The structure's stability wasn't tested in HSE06.", "The remaining notes are on the crystal's structure and ground state.", "The ground state's two gaps alone don't show whether spin–orbit coupling has inverted the bands.", "Without spin–orbit coupling, the gap in r²SCAN+rVV10 of a compound of Pb, Bi or Po can be far wider than the real one, as it is in PbTe and Bi₂Te₃.", "With spin–orbit coupling a gap in r²SCAN+rVV10 is usually too narrow, unless the bands are inverted, so it needn't be nearer the real one than the gap without."], "caution": "Some of these results are doubtful; see the notes after them.", "structure": {"cell": {"a": 5.377, "c": 18.264}, "sites": [["Ba", "4e", 0, 0, 0.1759], ["Ca", "4c", 0, 0.5, 0], ["Bi", "4e", 0, 0, 0.3734], ["Se", "2a", 0, 0, 0]], "relaxed_in": "r²SCAN+rVV10", "starting_structure": "a calculated one from the Alexandria database"}, "values": {"electronic_permittivity": 9.53, "refractive_index": 3.09, "principal_refractive_indices": [2.976, 3.141, 3.141], "birefringence": 0.166, "reflectance_below_the_gap": 0.261, "electronic_polarisability_Å3_per_formula_unit": 46.6, "electronic_permittivity_tensor": [[9.87, 0, 0], [0, 9.87, 0], [0, 0, 8.85]], "born_charges_e": [{"site": "Ba", "mean": 2.61, "tensor": [[2.64, 0, 0], [0, 2.64, 0], [0, 0, 2.55]]}, {"site": "Ca", "mean": 2.35, "tensor": [[2.95, 0, 0], [0, 2.11, 0], [0, 0, 1.98]]}, {"site": "Bi", "mean": -3.43, "tensor": [[-3.56, 0, 0], [0, -3.56, 0], [0, 0, -3.17]]}, {"site": "Se", "mean": -3.05, "tensor": [[-3.22, 0, 0], [0, -3.22, 0], [0, 0, -2.72]]}]}, "ground_state": {"method": "r²SCAN+rVV10", "program": "dft", "energy_above_hull_meV_per_atom": 34, "magnetic_order": "none"}, "notes_on_the_results": {"notes": ["Those differ slightly, which adds to the error of any difference between the runs, and can by itself fail a check.", "The field's first k-mesh was too coarse, so HSE06's response is from a finer one.", "Where the gap without exact exchange is narrow or closed, as it is here, HSE06's electronic permittivity can be far off.", "Spin–orbit coupling more than halves the gap in r²SCAN+rVV10, so these values, which leave it out, may be far off."]}, "run_times": {"this_property": ["HSE06 single point (7 atoms, 32 k-points): 14 s on 16 vCPUs (AMD EPYC).", "HSE06 DFPT permittivity and Born charges with their ground state (7 atoms, 32 k-points): 18 min on 32 vCPUs (Intel Xeon).", "r²SCAN DFPT permittivity and Born charges with their ground state (7 atoms, 32 k-points): 1.9 min on 4 vCPUs (AMD EPYC).", "r²SCAN DFPT permittivity and Born charges with their ground state (7 atoms, 147 k-points, 588-point k-mesh for the density and further k-points of its own for the field's response): 53 s on 16 vCPUs (Intel Xeon).", "HSE06 DFPT permittivity and Born charges with their ground state (7 atoms, 147 k-points, further k-points of its own for the field's response): 8.5 min on 32 vCPUs (Intel Xeon).", "Together these used 14 vCPU-hours."]}}